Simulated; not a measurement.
{"material": "amorphous SiO₂/largely crystalline HfO₂ with an oxide layer of Al, at 10.9×10¹⁴ cations/cm²", "family": "thinner and thicker dipole layers between amorphous silica and largely crystalline hafnia", "design": {"dopant": "Al", "codopant": null, "share": 50, "cations": 12}, "added_cations_1e14_per_cm2": {"Al": 10.88}, "method": "Learned potentials made this structure. NEP89 quenched the two films, and PET-MAD relaxed them, and then, with every mass set to 25 u, melted the middle of the stack at 5000 K, held it at 3200 K for 4.5 ps, cooled it to 1400 K in 9 ps and then to 100 K, and relaxed it. r²SCAN at 500 eV (PAW, Γ point, dipole correction) then relaxed it for up to 12 steps, towards 0.12 eV/Å. Atoms tagged 0 stayed where the potentials put them, and those tagged 2 moved as one body. The undoped stacks' and crystalline oxides' values were calculated beforehand in the DFT code, with the same PAW files. A threshold shift is the vacuum step of a blank, which is the same stack with a layer of HfO₂, less this stack's. The blank's layer has as many cations as this one. What HSE06 adds to the blank is taken from a blank with eight. No cell was tested for whether bonds still join the silica to the hafnia.", "check_against_measurements": "At this dose the method failed its check. With La, Al and Y, mean shifts from the blank were 0.37 V off, where predicting no shift gives 0.29, though the three came out in the measured order. From the stack with no layer, which wasn't the check's zero, they were 0.20 V off. The measured values were interpolated or scaled from other doses, and the other elements and quantities are unchecked at this one. Measured with Al alone, in other stacks: +40 mV for each 10¹⁴/cm² (Suarez-Segovia et al., IEEE Electron Device Letters), and +0.12 V for 0.56 nm of its oxide (Zheng et al., IEEE Transactions on Electron Devices, 2022).", "limits": "There is no silicon channel, gate metal or fixed charge, and the layer was put at the interface by hand. The potentials have no explicit long-range electrostatics. PET-MAD's energies favour large dipoles more than r²SCAN's do, so it probably exaggerates differences between layers. The slab's free faces can set its gap. The melt's height is fixed by an assumed volume for each oxide, which the added thickness mostly repeats.", "note": "This is one small glass. Its step scatters from glass to glass by 0.6 to 1.2 V, depending on the layer, so only the mean of many is a prediction. A state's shares are as the DFT code divides it among the atoms, and another division would give other shares.", "zero_of_the_shifts": "The blank only adds HfO₂ to HfO₂, which should shift nothing, yet its vacuum step lies 0.41 ± 0.05 V from that of the stack with no layer, for an unknown cause. So the zero of these shifts is unsure by about that much, and those from the blank were mostly more negative than the measured ones.", "threshold_shift_of_all_cells_V": {"mean": 0.295, "standard_error": 0.088, "cells": 125, "mean_from_the_stack_with_no_layer": 0.718}, "r2SCAN": {"vacuum_step_hafnia_less_silica_eV": -1.907, "slab_gap_eV": 4.206, "highest_filled_state_shares": {"O": 0.96, "Si": 0.03, "Hf": 0.0, "Al": 0.01}, "lowest_empty_state_shares": {"O": 0.49, "Si": 0.01, "Hf": 0.41, "Al": 0.09}, "threshold_shift_V": 0.358, "largest_force_left_eV_per_angstrom": 0.068, "dopants": {"Al": {"effective_coordination_number": 4.07, "oxygen_bond_angstrom": 1.787, "share_of_its_oxygens_on_Si": 0.44, "share_of_its_oxygens_on_Hf": 0.53}}, "Si_O_Si_bridges": 40, "oxygens_on_one_Si": 16, "O_O_bonds": 0}, "structure_from_the_learned_potentials": {"cell_angstrom": [10.5, 10.5, 30.0], "elements": "O Si O Si O O O Si O O Si Si O O Si Si O Si O Si O O O O O O Si O O Si Si O Si O O O O O O O O O Si O Si Si Si Si O O O O O O O O Si Si O O O O Si Si O O Si O O O O Si O O Hf O Hf O O O O O O O Hf Hf O Hf O O O O O O O O O O O Hf O Hf O O O Hf Hf O Hf O Hf O O O O Hf O O O O O Hf Hf Hf O Hf O Hf O O O O O Hf Hf O Hf Hf Hf O Hf O Hf O O O Al O O O O Al O O Al O Al O Al O Al Al O Al O Al O O Al O Al O Al O", "tags": "100110101110011100010110001110011100100000011001011110001000101100111110121121111111111222122111222222212111222122212121222111112221211222211122111111111111111111111111111111", "positions_angstrom": [[4.716, 3.403, 11.8], [8.084, 5.656, 6.86], [2.458, 1.23, 8.057], [1.046, 1.464, 12.103], [4.114, 6.291, 10.232], [4.621, 7.228, 5.766], [2.608, 3.085, 10.046], [8.967, 0.831, 7.445], [3.551, 7.116, 12.838], [6.142, 8.002, 10.827], [3.121, 3.474, 11.505], [7.81, 8.662, 7.062], [7.625, 8.585, 8.695], [8.355, 6.644, 10.902], [3.074, 6.449, 11.47], [6.656, 9.248, 9.86], [8.011, 5.58, 8.489], [2.859, 3.557, 6.028], [8.404, 7.239, 6.534], [6.945, 6.356, 16.59], [5.014, 1.647, 7.503], [9.838, 4.124, 15.983], [10.149, 2.252, 11.889], [6.356, 9.006, 6.43], [0.539, 3.223, 8.225], [4.599, 8.04, 8.229], [6.022, 2.462, 11.469], [9.482, 4.422, 10.593], [6.478, 6.092, 12.754], [5.016, 5.669, 6.18], [3.93, 6.607, 8.655], [7.27, 10.238, 10.967], [1.22, 7.4, 9.451], [8.988, 3.934, 13.365], [9.648, 1.973, 6.496], [4.716, 5.544, 7.757], [1.22, 0.712, 10.668], [10.43, 6.488, 9.213], [6.643, 5.344, 6.096], [5.637, 10.237, 9.019], [2.336, 6.854, 8.413], [2.965, 3.714, 7.639], [6.07, 1.26, 8.65], [7.524, 3.016, 11.486], [7.166, 7.2, 11.828], [10.417, 3.417, 6.706], [4.815, 8.59, 6.7], [7.711, 1.078, 16.908], [9.85, 0.458, 8.739], [9.901, 9.501, 11.254], [6.012, 10.121, 14.345], [1.183, 0.483, 13.376], [1.752, 7.213, 10.967], [3.967, 4.629, 5.433], [7.546, 1.38, 8.003], [0.984, 8.976, 9.304], [9.403, 9.281, 12.794], [3.644, 0.997, 6.914], [3.87, 9.921, 6.484], [9.304, 4.615, 6.476], [2.634, 4.945, 11.885], [1.226, 3.705, 5.724], [9.062, 5.766, 9.753], [9.05, 3.435, 11.812], [8.76, 9.914, 6.657], [3.258, 1.998, 5.668], [0.156, 10.192, 9.96], [7.912, 8.383, 12.753], [5.77, 2.17, 9.918], [5.831, 5.803, 17.602], [8.663, 0.1, 13.382], [2.073, 2.758, 8.591], [4.051, 0.328, 19.258], [3.191, 9.227, 22.746], [3.144, 3.47, 15.574], [8.684, 8.029, 20.867], [1.438, 8.113, 23.031], [1.41, 7.98, 20.817], [1.48, 2.057, 15.778], [3.794, 1.595, 14.746], [9.136, 1.737, 16.364], [0.168, 2.642, 18.58], [4.941, 2.362, 20.955], [4.509, 3.407, 16.873], [3.123, 1.554, 20.418], [3.127, 6.626, 20.449], [6.607, 10.235, 19.81], [10.189, 0.2, 24.134], [8.438, 4.297, 24.56], [4.936, 4.297, 24.567], [0.06, 5.672, 18.586], [8.44, 1.491, 24.509], [1.441, 9.551, 24.558], [8.633, 5.358, 20.634], [4.79, 5.494, 20.575], [1.427, 5.411, 20.759], [10.188, 9.227, 22.745], [8.437, 9.549, 24.56], [4.938, 6.74, 24.51], [3.19, 5.447, 24.136], [10.186, 1.45, 22.549], [3.191, 0.196, 24.137], [1.436, 6.741, 24.503], [8.512, 2.496, 20.91], [1.434, 1.493, 24.506], [10.243, 1.558, 20.317], [10.182, 6.521, 20.492], [7.249, 5.121, 15.482], [6.689, 0.198, 24.136], [3.191, 3.977, 22.745], [8.437, 2.862, 23.034], [9.203, 0.15, 19.479], [6.685, 3.978, 22.746], [3.19, 1.45, 22.554], [4.939, 9.548, 24.563], [8.161, 3.313, 15.022], [6.683, 6.701, 22.554], [1.656, 4.182, 16.972], [6.686, 9.229, 22.744], [1.391, 2.741, 20.886], [10.188, 6.699, 22.55], [8.437, 8.113, 23.034], [6.687, 5.446, 24.138], [1.516, 4.193, 19.124], [4.418, 8.195, 20.786], [8.17, 9.015, 19.214], [4.796, 9.178, 16.961], [5.007, 9.162, 19.158], [1.441, 4.299, 24.56], [3.19, 6.7, 22.552], [4.942, 1.491, 24.512], [6.511, 3.994, 19.577], [8.44, 6.738, 24.504], [4.768, 4.395, 18.588], [6.77, 5.944, 20.467], [10.19, 3.975, 22.745], [4.938, 8.11, 23.035], [1.44, 2.861, 23.032], [10.19, 5.447, 24.133], [8.262, 6.911, 17.395], [6.76, 1.936, 20.164], [2.664, 8.519, 18.414], [4.938, 2.86, 23.037], [6.687, 1.452, 22.552], [1.908, 5.049, 14.586], [3.065, 5.615, 18.701], [5.576, 1.502, 14.341], [0.306, 6.939, 16.04], [6.317, 3.275, 13.988], [2.288, 2.476, 12.46], [3.196, 3.062, 19.108], [7.029, 10.252, 12.741], [6.462, 7.526, 15.605], [2.751, 7.516, 15.414], [2.122, 0.751, 14.816], [4.405, 5.043, 14.666], [9.968, 6.947, 17.571], [6.565, 7.657, 19.332], [6.036, 5.018, 14.038], [7.213, 1.802, 18.229], [1.298, 9.09, 19.427], [3.204, 6.235, 14.28], [10.264, 8.296, 18.693], [6.224, 9.212, 15.844], [1.899, 9.735, 15.775], [3.118, 8.718, 16.706], [7.517, 9.936, 16.973], [1.395, 0.231, 20.037], [0.15, 2.683, 16.798], [5.894, 1.22, 12.55], [1.088, 8.258, 15.019], [10.467, 8.51, 13.745], [0.719, 5.196, 15.828], [6.833, 1.684, 15.663]]}, "structure_after_r2SCAN": {"cell_angstrom": [10.5, 10.5, 30.0], "elements": "O Si O Si O O O Si O O Si Si O O Si Si O Si O Si O O O O O O Si O O Si Si O Si O O O O O O O O O Si O Si Si Si Si O O O O O O O O Si Si O O O O Si Si O O Si O O O O Si O O Hf O Hf O O O O O O O Hf Hf O Hf O O O O O O O O O O O Hf O Hf O O O Hf Hf O Hf O Hf O O O O Hf O O O O O Hf Hf Hf O Hf O Hf O O O O O Hf Hf O Hf Hf Hf O Hf O Hf O O O Al O O O O Al O O Al O Al O Al O Al Al O Al O Al O O Al O Al O Al O", "tags": "100110101110011100010110001110011100100000011001011110001000101100111110121121111111111222122111222222212111222122212121222111112221211222211122111111111111111111111111111111", "positions_angstrom": [[4.715, 3.537, 11.715], [8.084, 5.656, 6.86], [2.458, 1.23, 8.057], [1.047, 1.536, 12.078], [4.124, 6.307, 10.229], [4.621, 7.228, 5.766], [2.586, 3.15, 10.036], [8.967, 0.831, 7.445], [3.581, 7.289, 12.76], [6.136, 8.051, 10.8], [3.113, 3.568, 11.48], [7.81, 8.662, 7.062], [7.625, 8.585, 8.695], [8.358, 6.694, 10.885], [3.084, 6.52, 11.456], [6.668, 9.282, 9.854], [8.011, 5.58, 8.489], [2.859, 3.557, 6.028], [8.404, 7.239, 6.534], [6.888, 6.676, 16.499], [5.014, 1.647, 7.503], [9.784, 4.484, 15.885], [10.143, 2.31, 11.861], [6.356, 9.006, 6.43], [0.539, 3.223, 8.225], [4.599, 8.04, 8.229], [6.019, 2.601, 11.401], [9.511, 4.47, 10.564], [6.456, 6.21, 12.712], [5.016, 5.669, 6.18], [3.93, 6.607, 8.655], [7.238, 10.303, 10.962], [1.216, 7.402, 9.443], [8.983, 4.037, 13.312], [9.648, 1.973, 6.496], [4.716, 5.544, 7.757], [1.226, 0.742, 10.665], [10.43, 6.488, 9.213], [6.643, 5.344, 6.096], [5.637, 10.237, 9.019], [2.336, 6.854, 8.413], [2.965, 3.714, 7.639], [6.07, 1.26, 8.65], [7.527, 3.128, 11.426], [7.178, 7.287, 11.797], [10.417, 3.417, 6.706], [4.815, 8.59, 6.7], [7.677, 1.435, 16.875], [9.85, 0.458, 8.739], [9.864, 9.562, 11.216], [5.974, 10.373, 14.312], [1.184, 0.617, 13.397], [1.74, 7.236, 10.957], [3.967, 4.629, 5.433], [7.546, 1.38, 8.003], [0.984, 8.976, 9.304], [9.354, 9.379, 12.752], [3.644, 0.997, 6.914], [3.87, 9.921, 6.484], [9.304, 4.615, 6.476], [2.646, 5.028, 11.914], [1.226, 3.705, 5.724], [9.056, 5.803, 9.744], [9.057, 3.501, 11.776], [8.76, 9.914, 6.657], [3.258, 1.998, 5.668], [0.171, 10.21, 9.948], [7.914, 8.453, 12.732], [5.77, 2.218, 9.878], [5.772, 6.211, 17.559], [8.632, 0.206, 13.334], [2.073, 2.758, 8.591], [4.027, 0.832, 19.151], [3.107, 9.778, 22.611], [3.097, 3.795, 15.531], [8.654, 8.588, 20.761], [1.355, 8.664, 22.896], [1.316, 8.514, 20.71], [1.428, 2.381, 15.722], [3.773, 1.893, 14.738], [9.105, 2.089, 16.345], [0.077, 3.121, 18.492], [4.846, 2.899, 20.815], [4.451, 3.779, 16.838], [3.043, 2.036, 20.292], [3.038, 7.159, 20.292], [6.584, 10.732, 19.769], [10.105, 0.751, 23.999], [8.354, 4.849, 24.425], [4.853, 4.848, 24.433], [-0.029, 6.115, 18.512], [8.357, 2.043, 24.374], [1.357, 10.103, 24.423], [8.536, 5.909, 20.556], [4.69, 6.005, 20.455], [1.366, 5.946, 20.654], [10.104, 9.779, 22.61], [8.354, 10.101, 24.425], [4.854, 7.291, 24.376], [3.106, 5.998, 24.001], [10.102, 2.001, 22.414], [3.107, 0.748, 24.002], [1.352, 7.292, 24.368], [8.434, 2.98, 20.775], [1.351, 2.044, 24.372], [10.165, 2.046, 20.191], [10.104, 7.038, 20.381], [7.162, 5.401, 15.441], [6.605, 0.749, 24.001], [3.107, 4.529, 22.61], [8.353, 3.413, 22.899], [9.181, 0.673, 19.227], [6.601, 4.53, 22.612], [3.107, 2.002, 22.419], [4.855, 10.1, 24.428], [8.113, 3.602, 14.989], [6.6, 7.252, 22.419], [1.582, 4.54, 16.889], [6.602, 9.78, 22.609], [1.299, 3.254, 20.766], [10.104, 7.251, 22.415], [8.354, 8.664, 22.899], [6.603, 5.998, 24.003], [1.421, 4.675, 19.038], [4.381, 8.706, 20.687], [8.127, 9.532, 19.107], [4.765, 9.549, 16.923], [4.994, 9.67, 19.085], [1.358, 4.85, 24.425], [3.106, 7.252, 22.418], [4.858, 2.042, 24.378], [6.449, 4.476, 19.49], [8.356, 7.29, 24.369], [4.667, 4.823, 18.525], [6.672, 6.434, 20.306], [10.106, 4.527, 22.61], [4.855, 8.662, 22.9], [1.356, 3.413, 22.898], [10.106, 5.998, 23.998], [8.218, 7.217, 17.264], [6.674, 2.43, 20.062], [2.629, 8.905, 18.389], [4.854, 3.412, 22.902], [6.603, 2.004, 22.418], [1.869, 5.404, 14.525], [2.983, 6.071, 18.576], [5.551, 1.755, 14.285], [0.317, 7.301, 15.993], [6.266, 3.512, 13.948], [2.288, 2.556, 12.427], [3.079, 3.514, 18.986], [6.987, 10.424, 12.722], [6.397, 7.846, 15.523], [2.771, 7.869, 15.348], [2.105, 1.061, 14.804], [4.355, 5.321, 14.647], [9.902, 7.364, 17.464], [6.534, 8.168, 19.191], [5.964, 5.23, 14.012], [7.096, 2.233, 18.119], [1.218, 9.574, 19.296], [3.195, 6.549, 14.254], [10.2, 8.742, 18.565], [6.19, 9.519, 15.82], [1.862, 10.057, 15.788], [3.101, 9.049, 16.669], [7.474, 10.285, 16.961], [1.333, 0.72, 19.896], [0.118, 3.078, 16.719], [5.896, 1.406, 12.516], [1.097, 8.596, 14.964], [10.463, 8.674, 13.693], [0.659, 5.559, 15.733], [6.829, 1.938, 15.579]]}, "run_times": ["melt and quench of 2 cells with the learned potential PET-MAD, 64 runs (174 atoms): 3,056 to 6,190 s each on 4 vCPUs (AMD EPYC).", "r²SCAN relaxation, 128 runs (174 atoms): 103 to 1,002 s each on 16 vCPUs (AMD EPYC, Intel Xeon).", "HSE06 single point, 4 runs (174 atoms): 357 to 930 s each on 16 vCPUs (AMD EPYC, Intel Xeon)."]}